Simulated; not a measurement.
{"formula": "Ca2Pd4Sb3As", "space_group": "P-4m2", "property": "relaxed structure and formation energy", "method": {"name": "r²SCAN", "program": "dft", "known_error": "On compounds other than oxides and halides in our tests, it missed measured formation enthalpies by 0.06 eV per atom and volumes by 1.6% on average. Its competing phases and elements may have used any of our builds. Put on one zero, their energies agreed within 0.13 meV per atom in nine of ten, but about one magnetic run in fifty ended in another state."}, "notes": ["A learned potential took the relaxation's first steps, and DFT finished it. No distortion of lower symmetry was looked for, except any that an order of spins or orbitals brings, so the crystal may be unstable against one.", "The values with spin–orbit coupling rest on a further run, with no atom moved. All the others leave it out.", "The hull is built from a list of measured and predicted phases of these elements, in the same method. Most of those were relaxed by a learned potential and then loosely by DFT, which in a few left the potential's cell as it was.", "In our tests the cohesive energies of 22 transition metals missed by 0.4 eV per atom on average, and a compound carries its elements' errors in proportion.", "The states at the Fermi level are averaged over about 0.1 eV.", "A label such as Pd1 counts that element's sites, in the structure's order.", "Our list of phases has no other structure of this formula, so none was compared."], "values": {"formation_energy_eV_per_atom": -0.753, "energy_above_hull_meV_per_atom": 42, "cohesive_energy_eV_per_atom": 3.86, "band_gap_eV": 0.0, "states_at_fermi_level_per_eV_per_atom": 0.39, "unenhanced_sommerfeld_coefficient_mJ_per_K2_per_mol_of_atoms": 0.93, "density_g_per_cm3": 7.21, "volume_Å3_per_atom": 21.8, "magnetic_order": "none", "formation_energy_with_spin_orbit_eV_per_atom": -0.748, "band_gap_with_spin_orbit_eV": 0.0, "states_at_fermi_level_with_spin_orbit_per_eV_per_atom": 0.4, "dimensions_of_bonding": 3, "is_polar": false, "nearest_neighbours_Å": {"Pd–Sb": 2.58, "Pd–As": 2.62, "Ca–Sb": 3.42}, "neighbours": {"Ca": "6 Sb (4 at 3.42 and 2 at 3.51 Å), 8 Pd (4 at 3.47 and 4 at 3.48 Å) and 2 As at 3.51 Å [1 more Sb at 4.07 Å]", "Pd1 and Pd2": "4 Sb at 2.67 Å, 4 Pd at 3.20 Å and 4 Ca at 3.48 Å", "Pd3": "3 Sb (1 at 2.58 and 2 at 2.62 Å), 2 As at 2.62 Å and 4 Ca at 3.47 Å", "Sb1": "4 Pd at 2.62 Å, 4 As at 3.20 Å and 4 Ca at 3.51 Å", "Sb2": "5 Pd (1 at 2.58 and 4 at 2.67 Å) and 4 Ca at 3.42 Å [1 more Ca at 4.07 Å]", "As": "4 Pd at 2.62 Å, 4 Sb at 3.20 Å and 4 Ca at 3.51 Å"}, "lowest_mixture_of_other_formulas": [{"formula": "CaPdSb", "space_group": "Pnma", "share_of_atoms": 0.375, "formation_energy_eV_per_atom": -1.014, "structure_is_from": "the Materials Project"}, {"formula": "PdSb", "space_group": "P6_3/mmc", "share_of_atoms": 0.35, "formation_energy_eV_per_atom": -0.429, "structure_is_from": "the Materials Project"}, {"formula": "Ca3Pd4As4", "space_group": "Pmmm", "share_of_atoms": 0.275, "formation_energy_eV_per_atom": -0.964, "structure_is_by_analogy": true}], "energy_above_that_mixture_meV_per_atom": 42}, "structure": {"cell": {"a": 4.522, "c": 10.663}, "sites": [["Ca", "2g", 0, 0.5, 0.2481], ["Pd", "1a", 0, 0, 0], ["Pd", "1b", 0.5, 0.5, 0], ["Pd", "2g", 0, 0.5, 0.6243], ["Sb", "1c", 0.5, 0.5, 0.5], ["Sb", "2g", 0, 0.5, 0.8664], ["As", "1d", 0, 0, 0.5]], "relaxed_in": "r²SCAN", "before_relaxation": {"source": "a calculated one from the Alexandria database", "space_group": "P-4m2", "cell": {"a": 4.563, "c": 10.688}, "sites": [["Ca", "2g", 0, 0.5, 0.2455], ["Pd", "1a", 0, 0, 0], ["Pd", "1b", 0.5, 0.5, 0], ["Pd", "2g", 0, 0.5, 0.6244], ["Sb", "1c", 0.5, 0.5, 0.5], ["Sb", "2g", 0, 0.5, 0.867], ["As", "1d", 0, 0, 0.5]]}}, "notes_on_the_results": {"notes": ["Through its 4 As, Sb1 shares edges with 4 Sb, and corners with 4 Sb (Sb–As–Sb 180°). That count leaves out Ca and Pd.", "The formation energy is relative to fcc Ca, fcc Pd (ferromagnetic in r²SCAN, unlike the real metal; the moments lower that metal by about 10 meV per Pd atom), rhombohedral Sb and black As (not its usual form).", "No lower state came from starting with parallel or opposed spins."]}, "run_times": {"relaxation_and_ground_state": ["The learned potential PET-MAD, first guess at the structure, which DFT may not use (10 atoms): 10 s on 4 vCPUs (Intel Xeon).", "r²SCAN single point, 8 runs: from 7 s (10 atoms, 144 k-points, light settings) to 55 s (20 atoms, 72 k-points, spin-polarised, light settings) on 4 vCPUs (AMD EPYC), summing to 2.8 min.", "r²SCAN single point, 2 runs (20 atoms, 72 k-points, spin-polarised, light settings): 25 to 28 s each on 16 vCPUs (AMD EPYC).", "r²SCAN relaxation, 2 runs (10 atoms, 5 steps): 10 s (192 k-points) and 20 s (384 k-points) on 16 vCPUs (AMD EPYC).", "r²SCAN single point with band energies (10 atoms, 196 k-points, bands at 121 k-points): 14 s on 16 vCPUs (AMD EPYC).", "r²SCAN single point with density of states (10 atoms, 147 k-points, 1,176-point k-mesh for the density of states): 13 s on 16 vCPUs (AMD EPYC).", "r²SCAN+SOC single point with density of states (10 atoms, 147 k-points, 1,176-point k-mesh for the density of states): 39 s on 16 vCPUs (AMD EPYC).", "Together these used 52 vCPU-minutes."]}}